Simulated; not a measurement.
{"subject": "Diffusion of one Ta adatom on monolayer WS₂", "series": ["Adatoms on monolayer WS₂, in which the adatom changes", "Ta adatoms on free-standing monolayers, in which the monolayer changes"], "substrate": "The cell has W₁₆S₃₂ and one adatom, in 12.68 × 12.68 Å at 60°, and is 18.6 Å high. The sheet is free-standing, with no atom held, and its unstrained r²SCAN+rVV10 lattice constant is 3.170 Å. The clean slab was relaxed in each semilocal method, also from one random shake, which found nothing lower by over 0.02 eV.", "method": {"r²SCAN+rVV10": "Plane-wave PAW in the DFT code, with a cutoff of 450 eV (the middle of a smooth one), 2 × 2 k-points centred on Γ, Gaussian smearing of 0.01 eV extrapolated to zero, and a dipole correction. Spin is collinear, with a free moment. Each site and saddle is converged to 0.03 eV/Å on DFT's own forces, and each saddle's DFT curvature along its path is negative or nearly zero, unless a doubt says otherwise. Forces had an SCF tolerance of 1e-6 eV an atom, which is looser than the default. Each energy had the default, and the program's search for lower electronic states.", "rev-vdW-DF2": "Converged in the same way at its own lattice constant (+0.1%), with a cutoff of 420 eV. Its points began at r²SCAN+rVV10's, and it had no search of its own for other sites or paths.", "PBEsol": "Converged in the same way at its own lattice constant (-0.8%), with a cutoff of 420 eV. Its points began at r²SCAN+rVV10's, and it had no search of its own for other sites or paths.", "HSE06+D3(BJ)": "Single points on r²SCAN+rVV10's structures, at 420 eV, with the search for lower electronic states. D3 has its published weights, under which its coefficients can jump along a path, so the barriers are HSE06's without it. Only each route's highest saddle was repeated.", "search": "The learned potential PET-MAD-S v1.6.0 and then PET-OMat-S v1.0.0, corrected to this case's 44 r²SCAN+rVV10 points, proposed the structures. From 6 unlike places it found 1 site and traced 2 paths between sites. Exchange with the surface's atoms isn't covered. Every energy here is DFT's, but which sites a saddle joins, and the stability of each point in other directions, rest on that corrected potential.", "left_out": "The energies have no zero-point or thermal part, and no spin–orbit coupling. The cell is neutral, and the surface has no defects but those named."}, "known_errors": ["Against 87 measured barriers on flat faces, mostly of metals, r²SCAN+rVV10's median error is 26% (0.08 eV), more often too high than too low, which misses our mark of 20%. Between cases that share an adatom or a substrate and differ by over 0.1 eV, it has the right order in 169 of 186 pairs, with a mean error of 47% of the mean difference. The measurements have errors too, and those of different laboratories sometimes differ severalfold. Only 9 of them aren't on metals (Ge(001), Si(001), TiO2(110), graphene), and there the median error is 31% (0.09 eV), or 26% in PBEsol.", "Against 26 measured adsorption energies of metal atoms, nearly all on metals, r²SCAN+rVV10's median error is 26% (0.53 eV; always guessing the measured median gives 15%), and it binds too strongly in 21. That misses our mark of 10%.", "A harder search from other starts, begun on another potential, was made for 10 random cases of this sort. It changed 1 of 8 barriers by over 0.03 eV (+0.03 eV), and 1 more had a value in only one of the searches. Rearranged structures are only met by chance, and it met one over 0.1 eV below the usual search's lowest in none of those cases. In one its lowest site was 0.4 eV (15%) higher.", "In 5 random cases on sheets, a wider cell changed barriers by a mean of 0.01 eV (2% of their mean size) and at most 0.02 eV, and adsorption energies by a mean of 0.03 eV (1% of their mean size) and at most 0.08 eV. In 1 case the larger cell gave no barrier."], "meanings": "An adsorption energy is from the clean slab and the free atom, and is negative where the atom binds. A barrier for hopping is the highest saddle on the lowest route that was found from the adatom's lowest site to a copy of it, less that site's energy. A structure counts as rearranged, and not as a site, if an atom of the slab has left its place, or if the adatom lies over 2 Å below where it would touch the slab from above (by covalent radii).", "doubts": ["Some of these results are doubtful; see the notes after them."], "energies_eV": {"barrier for hopping, in the easiest direction": {"r²SCAN+rVV10": 0.7, "HSE06": 0.657}, "adsorption energy": {"r²SCAN+rVV10": -2.349, "HSE06+D3(BJ)": -2.293}, "adsorption energy in the rearranged structure": {"r²SCAN+rVV10": -4.93}}, "agreement_between_methods": ["The barrier for hopping spans 0.206 eV among these 4 methods, or 28% of their mean size.", "The adsorption energy spans 0.539 eV among these 4 methods, or 22% of their mean size.", "They agree on the sign of each energy that more than one of them gives."], "rates_per_second": {"about": "At 25, 100, 250 and 400 °C, for crossing one copy of that saddle from the site that its barrier counts from, by transition-state theory with no tunnelling or recrossing. Every method takes r²SCAN+rVV10's prefactors, which treat the adatom alone, on a held slab, as a quantum harmonic oscillator. The prefactors haven't been checked against measurements, and an error of 0.1 eV in a barrier changes a rate 49-fold at 25 °C and 5.6-fold at 400 °C.", "hopping, in the easiest direction": {"prefactor": "6.1e12, 6.1e12, 6.0e12, 6.0e12 (from vibrations of 3.0, 3.0 and 3.9 THz at the site, and 2.0 and 3.0 THz across the saddle)", "r²SCAN+rVV10": "9.0e0, 2.1e3, 1.1e6, 3.5e7", "rev-vdW-DF2": "8.4e-1, 3.2e2, 2.8e5, 1.2e7", "PBEsol": "1.6e-2, 1.3e1, 2.9e4, 2.1e6", "HSE06": "4.8e1, 8.2e3, 2.8e6, 7.3e7", "fastest_over_slowest": "3.0e3, 6.1e2, 96, 35"}}, "routes_in_r²SCAN+rVV10": {"barrier for hopping, in the easiest direction": "Routes of this height span the whole plane. On the corrected potential one of them has 1 move, of 3.2 Å, and advances by (-3.2, 0.0) Å."}, "sites_and_saddles_in_r²SCAN+rVV10": {"lowest site": {"place": "the site above W", "nearest_neighbours_A": "3 S at 2.39, 1 W at 3.06", "height_over_the_clean_slab's_outermost_atom_A": 1.53, "most_displaced_atom_of_the_slab": "S, by 0.10 Å", "adatom's_Bader_charge_e": 0.92, "adatom's_Hirshfeld_moment_muB": 2.85, "cell's_moment_muB": 5.0, "highest_filled_and_lowest_empty_level_at_the_sampled_k_points_from_the_vacuum_eV": {"r²SCAN+rVV10": [-4.43, -3.83], "HSE06+D3(BJ)": [-4.45, -3.45]}, "atoms_around_the_adatom_A": "Ta 0.00 0.00 0.00; S 1.64 0.95 -1.46; S -1.64 0.95 -1.46; S 0.00 -1.90 -1.46; W 0.00 0.00 -3.06; S 0.00 3.67 -1.53; S -3.18 -1.84 -1.53; S 3.18 -1.84 -1.53"}, "saddle of the hop": {"energy_over_the_lowest_site_eV": 0.7, "place": "a hexagon's centre", "nearest_neighbours_A": "1 S at 2.50, 2 S at 2.55", "height_over_the_clean_slab's_outermost_atom_A": 1.8, "most_displaced_atom_of_the_slab": "S, by 0.05 Å", "adatom's_Bader_charge_e": 0.73, "adatom's_Hirshfeld_moment_muB": 3.4, "cell's_moment_muB": 5.0, "highest_filled_and_lowest_empty_level_at_the_sampled_k_points_from_the_vacuum_eV": {"r²SCAN+rVV10": [-4.04, -3.84], "HSE06+D3(BJ)": [-4.09, -3.5]}, "adatom's_rough_share_of_the_motion_along_the_path": 0.65, "atoms_around_the_adatom_A": "Ta 0.00 0.00 0.00; S -1.55 -0.89 -1.75; S 0.07 1.83 -1.78; S 1.61 -0.86 -1.78; W -1.54 0.93 -3.36; W 0.04 -1.81 -3.36; W 1.65 0.95 -3.38; S -3.12 1.85 -1.79; S 0.04 -3.63 -1.79; S 3.22 1.86 -1.80"}, "rearranged structure": {"energy_over_the_lowest_site_eV": -2.581, "nearest_neighbours_A": "1 S at 2.18, 2 S at 2.53, 2 W at 2.69", "height_over_the_clean_slab's_outermost_atom_A": 0.42, "most_displaced_atom_of_the_slab": "S, by 2.24 Å, with its neighbours 1 Ta at 2.18 Å", "adatom's_Bader_charge_e": 1.46, "adatom's_Hirshfeld_moment_muB": 0.27, "cell's_moment_muB": 1.0, "highest_filled_and_lowest_empty_level_at_the_sampled_k_points_from_the_vacuum_eV": {"r²SCAN+rVV10": [-5.61, -5.13]}, "atoms_around_the_adatom_A": "Ta 0.00 0.00 0.00; S 1.13 -0.65 1.74; S -0.91 2.32 -0.43; S -2.46 -0.37 -0.43; W 0.69 1.48 -2.14; W -0.94 -1.34 -2.14; W 2.15 -1.24 -2.01; S -0.91 -3.11 -0.50; S 2.24 2.35 -0.50; W -2.51 1.45 -2.04; S 0.64 -0.37 -3.65; S 3.76 -0.36 -0.46; S 2.20 -3.08 -0.46"}}, "clean_surface": {"band_edges_on_a_Γ_centred_3x3_mesh_from_the_vacuum_eV": {"r²SCAN+rVV10": [-5.95, -3.98], "HSE06+D3(BJ)": [-6.12, -3.79]}, "the_same_at_the_k_points_of_the_adatom's_runs,_which_can_miss_the_edges": {"r²SCAN+rVV10": [-5.98, -3.7], "HSE06+D3(BJ)": [-6.19, -3.47]}}, "free_atom": {"moment_muB": {"r²SCAN+rVV10": 3.0, "rev-vdW-DF2": 3.0, "PBEsol": 3.0, "HSE06+D3(BJ)": 3.0}}, "notes_on_the_results": {"doubts": ["The search met a structure in which the atom has gone beneath the surface, or displaced or reacted with its atoms, and which is 2.58 eV lower in r²SCAN+rVV10. So any barriers are those of a metastable adatom, and the barrier to that structure, which wasn't calculated, may be lower."]}, "run_times": ["r²SCAN+rVV10 scan of a sheet's lattice constant in the DFT code (3 atoms): 13 s on 8 vCPUs (AMD EPYC).", "r²SCAN+rVV10 relaxation of a clean slab (48 atoms): 66 s on 16 vCPUs (AMD EPYC).", "search for sites and paths on the learned potential PET-MAD-S v1.6.0 (49 atoms): 222 s on 8 vCPUs (AMD EPYC).", "r²SCAN+rVV10 single points that steer the search in the DFT code, 5 runs (49 atoms): 143 to 356 s each on 16 vCPUs (AMD EPYC, AMD EPYC 9755).", "search for sites and paths on the learned potential PET-OMat-S v1.0.0, corrected to the DFT points so far, 4 runs (49 atoms): 271 to 502 s each on 8 vCPUs (AMD EPYC).", "r²SCAN+rVV10 points that settle a minimum, and its search for lower states, in the DFT code, 2 runs (49 atoms): 382 to 409 s each on 16 vCPUs (AMD EPYC).", "r²SCAN+rVV10 points that settle a saddle, and its search for lower states, in the DFT code, 2 runs (49 atoms): 465 to 1,675 s each on 16 vCPUs (AMD EPYC).", "r²SCAN+rVV10 single point of a clean slab, with the search for lower states, in the DFT code (48 atoms): 67 s on 16 vCPUs (AMD EPYC).", "r²SCAN+rVV10 states of a free atom in the DFT code (1 atoms): 49 s on 8 vCPUs (AMD EPYC).", "r²SCAN+rVV10 single point of a clean slab, for its band edges, in the DFT code (48 atoms): 16 s on 32 vCPUs (Intel Xeon).", "r²SCAN+rVV10 single points for the adatom's vibrations in the DFT code, 2 runs (49 atoms): 220 to 261 s each on 16 vCPUs (AMD EPYC, AMD EPYC 9755).", "rev-vdW-DF2 scan of a sheet's lattice constant in the DFT code (3 atoms): 23 s on 8 vCPUs (AMD EPYC).", "rev-vdW-DF2 relaxation of a clean slab, 2 runs (48 atoms): 11 to 73 s each on 16 vCPUs (AMD EPYC, Intel Xeon 6975P-C).", "rev-vdW-DF2 single point of a clean slab, with the search for lower states, in the DFT code (48 atoms): 62 s on 16 vCPUs (Intel Xeon).", "rev-vdW-DF2 states of a free atom in the DFT code (1 atoms): 31 s on 8 vCPUs (AMD EPYC).", "rev-vdW-DF2 points that settle a minimum, and its search for lower states, in the DFT code (49 atoms): 163 s on 16 vCPUs (Intel Xeon).", "rev-vdW-DF2 points that settle a saddle, and its search for lower states, in the DFT code (49 atoms): 1,138 s on 16 vCPUs (AMD EPYC).", "PBEsol scan of a sheet's lattice constant in the DFT code (3 atoms): 12 s on 8 vCPUs (AMD EPYC).", "PBEsol relaxation of a clean slab, 2 runs (48 atoms): 9 to 92 s each on 16 vCPUs (AMD EPYC, Intel Xeon).", "PBEsol single point of a clean slab, with the search for lower states, in the DFT code (48 atoms): 34 s on 16 vCPUs (AMD EPYC).", "PBEsol states of a free atom in the DFT code (1 atoms): 16 s on 8 vCPUs (AMD EPYC).", "PBEsol points that settle a minimum, and its search for lower states, in the DFT code (49 atoms): 188 s on 16 vCPUs (AMD EPYC).", "PBEsol points that settle a saddle, and its search for lower states, in the DFT code (49 atoms): 1,232 s on 16 vCPUs (AMD EPYC).", "HSE06+D3(BJ) single point of a clean slab, with the search for lower states, in the DFT code (48 atoms): 701 s on 32 vCPUs (AMD EPYC 9755).", "HSE06+D3(BJ) states of a free atom in the DFT code (1 atoms): 51 s on 8 vCPUs (AMD EPYC).", "HSE06+D3(BJ) single point of a clean slab, for its band edges, in the DFT code (48 atoms): 32 s on 32 vCPUs (Intel Xeon).", "HSE06+D3(BJ) single points, with the search for lower states, in the DFT code (49 atoms): 3,182 s on 32 vCPUs (Intel Xeon)."]}